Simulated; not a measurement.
{"formula": "PdAl", "space_group": "Pm-3m", "property": "relaxed structure and ground state", "method": {"name": "optB88-vdW", "program": "VASP 6.6.1", "in_general": "The crystal is relaxed with density functional theory in VASP, a plane-wave PAW code, using optB88-vdW, a nonlocal van der Waals functional, with spin. DFT starts from a learned potential's guess (PET-MAD or PET-OMat) where that lies near the starting structure, and from the starting structure too where the guess goes far. A few collinear magnetic orders are tried wherever a moment survives, and the relaxation keeps the starting symmetry unless such an order lowers it. All this is at 0 K, for perfectly ordered crystals, without zero-point energy, spin–orbit coupling or a Hubbard U. VASP gives the energies, forces and stresses, and our own optimiser moves the atoms and the cell, with the stress corrected for the finite cutoff."}, "structure": {"cell": {"a": 3.073}, "sites": [["Pd", "1a", 0, 0, 0], ["Al", "1b", 0.5, 0.5, 0.5]], "relaxed_in": "optB88-vdW", "starting_structure": "a calculated one from the Materials Project", "before_relaxation": {"space_group": "Pm-3m", "cell": {"a": 3.051}, "sites": [["Pd", "1a", 0, 0, 0], ["Al", "1b", 0.5, 0.5, 0.5]]}}, "values": {"volume_Å3_per_atom": 14.51, "density_g_per_cm3": 7.63, "formation_energy_eV_per_atom": -0.858, "band_gap_eV": 0.0, "magnetic_order": "none"}, "notes_on_the_results": {"notes": ["Relaxed PdAl: space group Pm-3m, 2 atoms in the primitive cell, 14.51 Å³ per atom, 7.63 g/cm³", "Neighbours: Pd has 8 Al at 2.66 Å and 6 Pd at 3.07 Å. Al has 8 Pd at 2.66 Å and 6 Al at 3.07 Å.", "Formation energy: −0.858 eV per atom, from fcc Pd (space group Fm-3m, ferromagnetic in optB88-vdW, unlike the real metal) and fcc Al (space group Fm-3m).", "Magnetism: no moments. No lower state came from starting with parallel spins.", "Band gap (optB88-vdW): none, so it is a metal. The density of states at the Fermi level, averaged over about 0.1 eV, is 0.31 per eV per atom."]}, "run_times": {"this_calculation": ["VASP, optB88-vdW single point, 3 runs (2 atoms, light settings): from 9 s (1,372 k-points) to 18 s (1,372 k-points, spin-polarised) on 16 vCPUs, summing to 42 s.", "The learned potential PET-OMat, finite-difference Hessian to precondition DFT's relaxation, 2 runs (2 atoms): 8 to 9 s each on 4 vCPUs (AMD EPYC).", "VASP, optB88-vdW relaxation, 2 runs (2 atoms, 3 steps): 42 s (3,456 k-points) and 2.4 min (1,458 k-points) on 16 vCPUs.", "VASP, optB88-vdW single point with band energies (2 atoms, 1,458 k-points, bands at 140 k-points): 18 s on 16 vCPUs (Intel Xeon).", "Together these used 66 vCPU-minutes."]}}